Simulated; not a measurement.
{"formula": "MnPd4Ag3", "space_group": "I4/mmm", "property": "Bader charges", "method": {"name": "r²SCAN, with Bader's analysis of the density", "program": "our DFT code", "known_error": "In our tests on over 100 crystals, our DFT code's and VASP's mean charges of an element differed by 0.01 e in the median, and by about 0.3 e at most, in perchlorates, where our DFT code's match a calculation with all the electrons."}, "notes": ["Sites are numbered by element in the order of the structure's list, and are given only where an element's atoms differ by 0.05 e or more.", "A Bader charge is not an oxidation state: in a salt it's usually smaller, and in an alloy it also counts how the atoms share the space.", "Our own script averages the atoms' charges, and gives any maximum of the density on a bond between two like atoms of a non-metal or metalloid to those atoms.", "Electrons between the atoms, as in an electride, count as an atom's unless the density has a maximum there.", "The remaining notes are on the crystal's structure and ground state.", "r²SCAN can give a metal moments that are too large, or that the real one lacks, and can choose the wrong order."], "values": {"mean_charges_e": {"Mn": 0.94, "Pd": -0.29, "Ag": 0.07}, "charges_of_unlike_sites_e": {"Ag1": -0.03, "Ag2": 0.11}, "mean_basin_volumes_Å3": {"Mn": 11.3, "Pd": 16.9, "Ag": 15.8}}, "structure": {"cell": {"a": 4.093, "c": 15.056}, "sites": [["Mn", "2a", 0, 0, 0], ["Pd", "8g", 0, 0.5, 0.1208], ["Ag", "2b", 0, 0, 0.5], ["Ag", "4e", 0, 0, 0.2503]], "relaxed_in": "r²SCAN", "starting_structure": "a calculated one from the Alexandria database"}, "ground_state": {"method": "r²SCAN", "program": "our DFT code", "energy_above_hull_meV_per_atom": 29, "magnetic_order": "ferromagnetic"}, "run_times": {"this_property": ["Our DFT code, r²SCAN single point with Bader charges (8 atoms, 800 k-points, spin-polarised): 1.8 min on 4 vCPUs (AMD EPYC)."]}}